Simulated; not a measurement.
{"formula": "La2GaSb", "space_group": "Cmcm", "property": "electric field gradients and quadrupole couplings", "method": {"name": "r²SCAN+rVV10", "program": "dft", "known_error": "In our tests on 74 crystals, 83 quadrupole couplings of various elements lay typically 10% from the measured ones, and within 25% four times in five, though small ones can be far off."}, "notes": ["The gradients are for atoms at rest. Vzz is the tensor's principal value of largest size. A coupling is the size of eQVzz/h, for the isotope's tabulated quadrupole moment Q (Stone, IAEA, INDC(NDS)-0833, 2021). A site's number counts its element's sites in the structure's order.", "Spin–orbit coupling is left out, which can move the gradients at and beside Sb. In our tests it moved some heavy elements' by next to nothing, and Bi's in Bi₂Se₃ by over half."], "caution": "Some of these results are doubtful; see the notes after them.", "values": {"sites": {"La1": {"Vzz_1e21_V_per_m2": -2.22, "asymmetry": 0.76, "isotope": "139La", "quadrupole_coupling_size_MHz": 11.1, "highest_NQR_line_MHz": 2.23}, "La2": {"Vzz_1e21_V_per_m2": 6.67, "asymmetry": 0.12, "isotope": "139La", "quadrupole_coupling_size_MHz": 33.2, "highest_NQR_line_MHz": 7.1}, "Ga": {"Vzz_1e21_V_per_m2": -6.25, "asymmetry": 0.37, "isotope": "69Ga", "quadrupole_coupling_size_MHz": 25.8, "highest_NQR_line_MHz": 13.2}, "Sb": {"Vzz_1e21_V_per_m2": -0.36, "asymmetry": 0.54, "Vzz_axis": "along b (towards a neighbouring La)", "isotope": "121Sb", "quadrupole_coupling_size_MHz": 4.74, "highest_NQR_line_MHz": 1.35}}}, "structure": {"cell": {"a": 4.651, "b": 24.846, "c": 4.445}, "sites": [["La", "4c", 0, 0.0593, 0.25], ["La", "4c", 0, 0.3179, 0.25], ["Ga", "4c", 0, 0.4668, 0.25], ["Sb", "4c", 0, 0.1877, 0.25]], "relaxed_in": "r²SCAN+rVV10", "starting_structure": "a calculated one from the Alexandria database"}, "ground_state": {"method": "r²SCAN+rVV10", "program": "dft", "energy_above_hull_meV_per_atom": 54, "magnetic_order": "none"}, "notes_on_the_results": {"notes": ["By Löwdin's projections, Sb's p orbital along the axis of Vzz holds 1.29 electrons, and the two across it 1.29 each on average. These counts move charge from anions to cations, so they compare only between sites with like neighbours, and to about 0.03 electron. In our tests an imbalance of under 0.2 electron followed the gradient poorly.", "At La1, La2 and Ga, a coarser mesh of k-points may change the gradient by up to a quarter, or by 0.04 × 10²¹ V/m² where it is small."]}, "run_times": {"this_property": ["r²SCAN+rVV10 single point with electric field gradients, 2 runs (8 atoms): 16 s (720 k-points) and 31 s (1,620 k-points) on 16 vCPUs (AMD EPYC).", "r²SCAN+rVV10 single point (8 atoms, 336 k-points): 54 s on 4 vCPUs (AMD EPYC).", "Together these used 16 vCPU-minutes."]}}